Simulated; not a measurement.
{"formula": "Y2Pd3AlSi4", "space_group": "P-4m2", "property": "orbital make-up of the electronic states", "method": {"name": "r²SCAN, with Löwdin's projections of the states", "program": "our DFT code", "known_error": "In our tests on 61 crystals, our DFT code and VASP agreed within 0.05 eV on a centre and 1 point on a share nine times in ten, but another choice of orbitals often changes a share by 10 to 60% of itself, and typically moves a centre by 0.1 eV, or by 0.3 for an early metal's d and 0.7 for a metal's p."}, "notes": ["Our DFT code projects the states on free atoms' orbitals, made orthogonal by Löwdin's method, and our own script averages over energy, so counts and shares are approximate.", "A shell's centre is the mean energy of the middle 80% of its filled states, over all its element's atoms, and its marks are the means around their 10% and 90% points. Its count includes its share of the bonds, so a formally empty shell has one too.", "Energies are from the Fermi level, and states are counted down to −12 eV, or −17 for Y 4d, Al 3p and Si 3p. A shell may have gaps between its marks, so its centre is a mean and needn't be a level. Weight in a distant band can pull a mark far out, and the centre too.", "Densities of states are of both spins, and are converged to about 5%, except beside narrow peaks and in dips. Those at the Fermi level are averaged over about 0.1 eV, so beside a steep edge they take in its tail.", "The rest of the states lies in shells that aren't named, such as most elements' outer s, or in no orbital, as between the atoms. Most metals' empty p shells aren't projected on, so their neighbours' counts and shares take in part of that weight.", "The d shell of Y is wide enough to take in part of the neighbours' states, so its weight in the filled states and at the Fermi level can be too high."], "values": {"filled_shells": {"Y 4d": {"electrons_per_atom": 2.1, "centre_eV": -2.76, "lower_mark_eV": -7.6, "upper_mark_eV": -0.5}, "Pd 4d": {"electrons_per_atom": 9.2, "centre_eV": -4.34, "lower_mark_eV": -6.1, "upper_mark_eV": -2.3}, "Al 3p": {"electrons_per_atom": 2.2, "centre_eV": -4.61, "lower_mark_eV": -9.2, "upper_mark_eV": -1.2}, "Si 3p": {"electrons_per_atom": 2.9, "centre_eV": -3.71, "lower_mark_eV": -7.1, "upper_mark_eV": -0.9}}, "states_at_the_fermi_level_per_eV_per_atom": 0.26, "mean_states_per_eV_per_atom_in_ranges_from_the_fermi_level": {"−1.5 to 0 eV": 0.41, "−0.3 to 0 eV": 0.3, "0 to 0.3 eV": 0.21, "0 to 1.5 eV": 0.24}, "shares_at_the_fermi_level_percent": {"Si 3p": 36, "Y 4d": 30, "Pd 4d": 17, "Al 3p": 5, "the rest": 13}, "states_at_the_fermi_level_per_eV_per_atom_of_its_element": {"Y 4d": 0.39, "Pd 4d": 0.15, "Al 3p": 0.12, "Si 3p": 0.24}}, "structure": {"cell": {"a": 3.979, "c": 10.816}, "sites": [["Y", "2g", 0, 0.5, 0.2476], ["Pd", "1a", 0, 0, 0], ["Pd", "2g", 0, 0.5, 0.6326], ["Al", "1b", 0.5, 0.5, 0], ["Si", "1c", 0.5, 0.5, 0.5], ["Si", "1d", 0, 0, 0.5], ["Si", "2g", 0, 0.5, 0.8545]], "relaxed_in": "r²SCAN", "starting_structure": "a calculated one from the Alexandria database"}, "ground_state": {"method": "r²SCAN", "program": "our DFT code", "energy_above_hull_meV_per_atom": 44, "magnetic_order": "none"}, "notes_on_the_results": {"notes": ["Within 1.5 eV of the Fermi level the density of states, per eV and atom and averaged over about 0.1 eV, is highest (0.53) at −1.20 eV. Within 1.5 eV of the Fermi level it is lowest (0.15) at +1.25 eV."]}, "run_times": {"this_property": ["Our DFT code, r²SCAN single point with density of states (10 atoms, 324 k-points, 1,734-point k-mesh for the density of states): 23 s on 16 vCPUs (AMD EPYC)."]}}